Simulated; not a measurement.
{"formula": "Sr2RuIrSi2", "space_group": "P-4m2", "property": "optical response and colour of a metal", "method": {"name": "r²SCAN", "program": "dft", "known_error": "In our tests on 21 metals, its reflectance near 633 nm missed the measured one by 4 percentage points in the median, but by 19 to 28 in copper, TiN and AuAl₂, and in an earlier test by 38 in VN."}, "notes": ["The spectrum is that of independent particles, without local fields or spin–orbit coupling. The free electrons' damping isn't calculated, but taken as 0.1 eV. The transitions between bands are smeared by 0.1 eV, and their lifetimes, which would smooth peaks and dips, are left out.", "A reflectance is a flat surface's at normal incidence, and the colour is that of its mirror reflection in daylight. They and ε are means over polarisations. The film is free-standing and has that mean ε, and the sunlight is AM1.5G. The sphere is far smaller than the wavelength, and a value for a range is a mean over photon energy.", "These are the figures of the magnetic order that is given, and can change much with that order. The plasma energy and colour can be far off if the moments are false. Local fields would change ε most for light polarised perpendicular to its layers.", "The lowest plasmon is taken as the first energy at which ε₁ rises through zero with an ε₂ under 2, or under 5 if that zero is sharp. The strongest peak of energy loss can lie far higher. Over 8 eV ε₁ often grazes zero, so the plasmon can be many eV wide, and another zero could have counted. Its energy hasn't been tested against measurement."], "caution": "The crystal's structure or ground state is in some doubt; see the notes after the results.", "values": {"unscreened_plasma_energy_of_free_electrons_eV": 2.95, "least_unscreened_plasma_energy_over_polarisations_eV": 2.83, "polarisation_of_plasmon_and_onset": "along c", "lowest_plasmon_eV": 12.13, "interband_onset_eV": null, "reflectance_percent": {"450 nm": 33, "550 nm": 34, "633 nm": 42, "650 nm": 44}, "permittivity_at_633_nm": {"ε1": 0.5, "ε2": 9.2}, "interband_ε2": {"0.5 eV": 9.1, "0.75 eV": 11, "1 eV": 21, "1.25 eV": 19, "1.5 eV": 16, "2 eV": 8.8, "3 eV": 7.3, "5 eV": 4.9}, "colour_CIELAB": {"L*": 65, "a*": 6, "b*": 4, "C*": 7}, "sunlight_absorbed_by_an_opaque_piece_percent": 56, "daylight_through_a_10_nm_film_percent": 46, "width_of_hyperbolic_range_eV": 0.0, "absorption_of_a_small_sphere_in_water_um2_per_um3": {"400 to 700 nm": 22, "700 to 1350 nm": 8.5}, "mean_interband_ε2_from_800_to_2500_nm": 16}, "structure": {"cell": {"a": 4.181, "c": 8.487}, "sites": [["Sr", "2g", 0, 0.5, 0.3002], ["Ru", "1a", 0, 0, 0], ["Ir", "1b", 0.5, 0.5, 0], ["Si", "2g", 0, 0.5, 0.8665]], "relaxed_in": "r²SCAN", "starting_structure": "a calculated one from the Open Quantum Materials Database"}, "ground_state": {"method": "r²SCAN", "program": "dft", "energy_above_hull_meV_per_atom": 0, "magnetic_order": "ferromagnetic", "kind_of_order_is_decided_in_this_method": false}, "notes_on_the_results": {"notes": ["The free electrons' plasma energy is 2.95 eV (2.8 across c and 3.2 along c). The plasmon is given for light polarised along c, where the crystal conducts best. That polarisation's ε₁ first rises through zero at 0.72 eV, but with an ε₂ of 19 that is too damped to count as a plasmon. The lowest zero that is sharp, or has little loss, is the plasmon at 12.13 eV.", "Up to 8 eV, the mean ε₂ of the transitions between bands has a local peak of 22 at 1.1 eV. For light polarised along c, the ε₂ of the transitions between bands is already over 1 at 0.3 eV, the lowest energy that is looked at, so no onset is given. A clear window, in which it stays under 1 just above the plasmon, is looked for only where the plasmon lies under 5 eV.", "At 633 nm, by axis, ε is 1.7 + 12i across c and −1.9 + 4.2i along c.", "Between 0.5 and 5 eV, a small sphere of it in water absorbs with its most prominent peak at 1.98 eV, where its cross-section for each volume is 25 μm² per μm³ and ε is −1.7 + 4.1i for the polarisation that absorbs most. By 5 eV that cross-section has risen further, to 72. The sphere's plasmon needs ε₁ near −3.5 and a small ε₂.", "From 6.41 eV to 8 eV, the highest that is looked at, ε₁ is negative for one polarisation and positive for another, and that is the widest of several such stretches. But to count as hyperbolic it has to be larger in size than ε₂ in both, and no such range is 0.05 eV wide. Within that stretch it comes nearest at 7.07 eV, where ε is 0.54 + 4.1i across c and −0.58 + 4.4i along c.", "The remaining notes are on the crystal's structure and ground state.", "The magnetic order is undecided, since no order with opposed spins was tried. DFT often gives a metal weak moments that the real one lacks, so this one's may not be real."]}, "run_times": {"this_property": ["r²SCAN single point with independent-particle optics (6 atoms, 576 k-points, 94 bands, k·p interpolation between the k-points, spin-polarised): 2.5 min on 4 vCPUs (AMD EPYC)."]}}